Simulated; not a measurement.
{"formula": "K4Ge(P2S6)2", "space_group": "C2/c", "property": "the gap and the moments in a hybrid functional", "method": {"name": "a hybrid functional, starting from the crystal as relaxed in r²SCAN+rVV10", "program": "dft", "settings": {"hybrid": "r2SCANh"}, "run_in": "r²SCANh", "as_run": ["The DFT code calculated the crystal as relaxed in r²SCAN+rVV10, with no atom moved, in r²SCANh, which has 10% exact exchange at every range, with the rest of exchange and correlation from r²SCAN."], "in_general": "Bands and any moments are made self-consistent in the hybrid from the ground state's magnetic order, with atoms held and without spin–orbit coupling. The less a crystal screens, the more exact exchange it needs. In our tests against 125 nonmagnetic solids' measured gaps, HSE06 was mostly nearer where PBE0 gave under 5 eV, which averaged 0.5 too wide. PBE0 was nearer above. Beyond 6.5 eV both fell short. The DFT code gives the levels and the moments, and our own scripts find the band edges among them."}, "notes": ["The DFT code calculated the crystal as relaxed in r²SCAN+rVV10, with no atom moved, in r²SCANh, which has 10% exact exchange at every range, with the rest of exchange and correlation from r²SCAN."], "values": {"band_gap_by_r²SCANh_in_eV": 3.09}, "structure": {"cell": {"a": 11.992, "b": 7.764, "c": 23.176, "beta": 99.81}, "sites": [["K", "8f", 0.0972, 0.0883, 0.1857], ["K", "8f", 0.1845, 0.4766, 0.545], ["Ge", "4e", 0, 0.541, 0.25], ["P", "8f", 0.0963, 0.2844, 0.8748], ["P", "8f", 0.1494, 0.437, 0.3839], ["S", "8f", 0.0409, 0.2999, 0.4199], ["S", "8f", 0.0678, 0.323, 0.6789], ["S", "8f", 0.0789, 0.2067, 0.9532], ["S", "8f", 0.1444, 0.3748, 0.2918], ["S", "8f", 0.1915, 0.1484, 0.8289], ["S", "8f", 0.1906, 0.0686, 0.5777]], "relaxed_in": "r²SCAN+rVV10", "starting_structure": "a measured one from the Crystallography Open Database"}, "notes_on_the_results": {"notes": ["Band gap (r²SCANh): 3.09 eV, indirect, from a point near k = (0.38, 0, −0.61) to a point near k = (0, 0.18, 0). At their nearest, the two edges' k-points lie 0.28 Å⁻¹ apart. The least direct gap is 3.15 eV, at Γ. r²SCAN+rVV10's own gap is 2.44 eV, and its least direct gap is 2.49 eV. Here k is in the reciprocal axes of the conventional cell."]}, "run_times": {"this_calculation": ["r²SCANh single point with band energies (42 atoms, 9 k-points, bands at 7 k-points): 3.0 min on 32 vCPUs (AMD EPYC)."]}}